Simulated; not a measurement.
{"formula": "CaZnOSe", "space_group": "Pca2_1", "property": "band gap", "method": {"name": "HSE06, without phonons or spin–orbit coupling, but for the values that name the coupling", "program": "dft", "known_error": "In our tests on 150 semiconductors to which it gave 1 to 4 eV, HSE06 missed the measured gap by 0.3 eV on average, and was up to about 1 eV too narrow in ionic ones."}, "notes": ["In our tests on 16 gaps under 4 eV, HSE06 with the coupling was 0.2 eV narrower than measured on average, and it can be 1 eV narrower in an ionic crystal.", "Coordinates of k are in the reciprocal axes of the conventional cell."], "values": {"band_gap_eV": 3.05, "gap_type": "direct", "valence_top_at": "Γ", "conduction_bottom_at": "Γ", "least_direct_gap_eV": 3.05, "band_gap_with_spin_orbit_eV": 2.98}, "structure": {"cell": {"a": 6.797, "b": 7.148, "c": 6.52}, "sites": [["Ca", "4a", 0.1279, 0.0867, 0], ["Zn", "4a", 0.0519, 0.6439, 0.1051], ["O", "4a", 0.077, 0.1182, 0.659], ["Se", "4a", 0.1027, 0.6408, 0.7285]], "relaxed_in": "r²SCAN", "starting_structure": "a calculated one from the Open Quantum Materials Database"}, "ground_state": {"method": "r²SCAN", "program": "dft", "energy_above_hull_meV_per_atom": 116, "band_gap_eV": 2.52, "magnetic_order": "none"}, "notes_on_the_results": {"notes": ["The valence bands are as high at the zone-boundary point k = (0, 0.5, 0), to within 0.01 eV.", "The gap with spin–orbit coupling is HSE06's, less the 0.07 eV that the coupling takes from the gap in r²SCAN on this structure."]}, "run_times": {"this_property": ["HSE06 single point with band energies (16 atoms, 36 k-points, bands at 4 k-points): 39 s on 16 vCPUs (Intel Xeon).", "r²SCAN+SOC single point with band energies (16 atoms, 36 k-points, with a search for the band edges over many further k-points): 2.7 min on 16 vCPUs (Intel Xeon).", "Together these used 54 vCPU-minutes.", "Of these, the runs added for a study of the band edges with spin–orbit coupling (methods run: r²SCAN+SOC) used 44 vCPU-minutes.", "A calculation may also rest on runs that weren't added for it."]}}